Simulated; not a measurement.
{"material": "amorphous SiO₂/largely crystalline HfO₂ with an oxide layer of Ce", "family": "dipole layers between amorphous silica and largely crystalline hafnia", "design": {"dopant": "Ce", "codopant": null, "share": 50}, "added_cations_1e14_per_cm2": {"Ce": 7.26}, "method": "Learned potentials made this structure. NEP89 quenched the two films, and PET-MAD relaxed them, and then, with every mass set to 25 u, melted the middle of the stack at 5000 K, held it at 3200 K for 4.5 ps, cooled it to 1400 K in 9 ps and then to 100 K, and relaxed it. r²SCAN at 500 eV (PAW, Γ point, dipole correction) then relaxed it for up to 12 steps, towards 0.12 eV/Å. Atoms tagged 0 stayed where the potentials put them, and those tagged 2 moved as one body. The undoped stacks' and crystalline oxides' values were calculated beforehand in the DFT code, with the same PAW files. A threshold shift is the vacuum step of a blank, which is the same stack with a layer of HfO₂, less this stack's.", "check_against_measurements": "This method missed its check: for six elements, differences between mean shifts were 0.32 V off, where 0.25 was allowed and predicting no change gives 0.44. That supports a large change's direction, and not its size. The other quantities are unchecked. No measured shift was compared for Ce.", "limits": "There is no silicon channel, gate metal or fixed charge, and the layer was put at the interface by hand. The potentials have no explicit long-range electrostatics. PET-MAD's energies favour large dipoles more than r²SCAN's do, so it probably exaggerates differences between layers. The slab's free faces can set its gap. The melt's height is fixed by an assumed volume for each oxide, which the added thickness mostly repeats.", "note": "This is one small glass. Its step scatters from glass to glass by 0.6 to 1.2 V, depending on the layer, so only the mean of many is a prediction. A state's shares are as the DFT code divides it among the atoms, and another division would give other shares.", "zero_of_the_shifts": "The blank only adds HfO₂ to HfO₂, which should shift nothing, yet its vacuum step lies 0.26 ± 0.05 V from that of the stack with no layer, for an unknown cause. So the zero of these shifts is unsure by about that much, and those from the blank were mostly more negative than the measured ones.", "threshold_shift_of_all_cells_V": {"mean": -0.481, "standard_error": 0.057, "cells": 124, "mean_from_the_stack_with_no_layer": -0.22}, "r2SCAN": {"vacuum_step_hafnia_less_silica_eV": -0.781, "slab_gap_eV": 1.075, "highest_filled_state_shares": {"Si": 0.01, "O": 0.94, "Hf": 0.04, "Ce": 0.01}, "lowest_empty_state_shares": {"Si": 0.0, "O": 0.04, "Hf": 0.0, "Ce": 0.96}, "threshold_shift_V": -0.759, "largest_force_left_eV_per_angstrom": 0.078, "dopants": {"Ce": {"effective_coordination_number": 5.43, "oxygen_bond_angstrom": 2.26, "share_of_its_oxygens_on_Si": 0.51, "share_of_its_oxygens_on_Hf": 0.65}}, "Si_O_Si_bridges": 36, "oxygens_on_one_Si": 24, "O_O_bonds": 0}, "structure_from_the_learned_potentials": {"cell_angstrom": [10.5, 10.5, 30.0], "elements": "Si O Si O O O O Si Si Si O Si Si O O O O O Si O O O Si Si O O Si O O Si Si O Si O O O O O Si O O Si O O O O O Si Si O O O O Si Si O O O O O O Si Si O O O O Si O Si O O O Hf Hf O Hf Hf O Hf Hf O O O O O O O O O Hf Hf Hf O O O O O O O Hf Hf Hf Hf O O O O Hf O O O Hf O O Hf O O O O O Hf O O O O O Hf O O O O Hf O Hf Hf Hf Hf O O O O O Hf Ce Ce O O O O Ce Ce Ce O O O O Ce O Ce O O O O Ce O O O", "tags": "111110010000110110011101010101100001001110000101001011000001110010111011222111211211211111222111121211121212111112122212112122121112111112111221111111111111111111111111", "positions_angstrom": [[4.938, 7.879, 10.947], [0.477, 5.313, 16.836], [1.584, 4.422, 10.77], [4.271, 3.085, 12.917], [7.291, 0.492, 10.004], [4.228, 0.771, 6.124], [3.615, 0.023, 8.478], [7.501, 6.54, 10.049], [8.544, 1.323, 6.24], [1.654, 8.799, 6.744], [7.317, 7.693, 6.221], [6.32, 3.353, 6.276], [8.333, 2.642, 15.139], [8.176, 5.358, 11.003], [10.498, 6.438, 8.665], [6.676, 3.435, 12.147], [8.516, 7.771, 10.206], [3.289, 8.769, 6.575], [4.272, 9.977, 7.093], [5.435, 9.365, 10.641], [5.413, 5.79, 13.558], [6.197, 6.875, 10.926], [1.027, 1.058, 5.955], [5.908, 3.322, 9.211], [3.034, 5.487, 8.141], [4.998, 2.527, 10.283], [7.544, 6.204, 6.863], [3.793, 7.333, 15.084], [8.376, 9.32, 8.104], [0.58, 6.773, 17.59], [7.946, 3.727, 11.16], [3.107, 3.1, 7.25], [0.102, 6.146, 7.085], [7.594, 2.522, 5.691], [7.888, 10.376, 5.824], [1.424, 7.229, 13.644], [9.104, 5.886, 6.556], [1.35, 9.315, 8.286], [5.337, 2.505, 11.889], [9.803, 10.399, 9.976], [0.571, 5.624, 11.257], [2.081, 4.222, 7.785], [1.308, 1.248, 7.56], [0.946, 4.78, 6.778], [2.177, 1.953, 5.177], [1.529, 3.188, 11.828], [8.712, 1.345, 7.884], [6.54, 10.354, 11.313], [7.343, 9.203, 6.824], [6.665, 4.953, 6.283], [7.546, 9.661, 12.369], [1.139, 9.95, 5.697], [5.733, 0.966, 12.172], [3.89, 5.653, 9.488], [8.544, 0.18, 9.008], [5.803, 9.532, 7.216], [6.145, 2.661, 7.754], [0.892, 7.412, 6.435], [7.179, 6.339, 8.442], [5.543, 2.202, 19.982], [1.378, 3.838, 9.228], [0.504, 8.474, 13.225], [2.012, 0.276, 8.672], [4.918, 3.121, 5.439], [3.107, 5.03, 10.755], [10.025, 1.533, 5.595], [1.811, 0.846, 10.135], [4.853, 7.273, 13.802], [5.262, 4.818, 9.217], [3.613, 2.255, 5.95], [4.001, 7.262, 9.767], [8.688, 6.886, 15.106], [2.067, 9.62, 22.974], [9.073, 7.948, 24.105], [0.334, 5.512, 22.496], [0.322, 3.587, 21.551], [9.051, 2.613, 21.85], [5.345, 1.429, 16.742], [9.083, 4.522, 23.002], [3.762, 3.047, 19.06], [4.17, 0.013, 19.894], [7.324, 6.703, 24.232], [0.388, 8.73, 20.738], [7.33, 1.311, 21.802], [5.571, 1.556, 23.679], [3.969, 8.736, 20.85], [8.634, 9.946, 16.259], [3.78, 6.148, 20.561], [8.978, 9.521, 19.414], [0.83, 4.7, 14.221], [3.814, 0.221, 23.512], [7.315, 0.22, 23.523], [5.571, 7.957, 24.098], [7.064, 7.803, 17.7], [3.785, 3.588, 21.265], [9.614, 7.682, 12.714], [3.888, 1.03, 21.646], [3.826, 9.143, 24.815], [1.69, 6.932, 18.709], [9.074, 1.552, 23.695], [7.56, 9.849, 18.033], [2.197, 7.809, 20.362], [10.31, 0.683, 15.712], [3.834, 5.515, 22.495], [1.234, 2.174, 15.964], [2.073, 1.556, 23.677], [7.477, 6.472, 20.52], [2.062, 7.049, 22.298], [7.324, 2.975, 19.033], [3.308, 4.683, 15.171], [5.714, 9.899, 16.671], [3.912, 1.164, 18.208], [2.017, 2.637, 21.874], [5.584, 4.529, 22.992], [7.314, 3.763, 21.184], [0.313, 0.218, 23.522], [5.564, 7.048, 22.292], [3.823, 6.701, 24.235], [9.558, 7.044, 18.168], [0.319, 9.138, 24.823], [6.016, 8.22, 14.459], [1.916, 6.181, 15.246], [7.313, 9.141, 24.823], [9.234, 2.432, 16.491], [2.083, 4.526, 22.993], [0.324, 6.697, 24.241], [7.121, 1.298, 17.955], [7.339, 5.513, 22.494], [0.244, 1.016, 21.62], [6.752, 2.311, 15.388], [4.128, 2.134, 15.369], [5.573, 9.621, 22.963], [5.249, 7.908, 16.572], [0.2, 0.709, 17.828], [8.03, 6.145, 16.874], [9.328, 7.488, 20.262], [5.648, 2.625, 21.949], [2.07, 7.952, 24.103], [1.206, 1.114, 13.53], [0.195, 6.101, 20.597], [1.113, 7.659, 16.352], [9.076, 7.045, 22.297], [9.067, 9.616, 22.977], [0.373, 0.091, 19.739], [0.039, 7.943, 10.197], [2.379, 2.812, 14.184], [10.47, 9.47, 14.393], [2.23, 9.828, 19.516], [5.342, 3.333, 17.705], [0.966, 9.222, 11.865], [5.515, 7.447, 19.997], [0.503, 3.103, 17.881], [5.422, 4.215, 14.95], [4.252, 7.852, 12.415], [9.045, 1.456, 14.26], [7.46, 3.345, 9.679], [8.045, 4.501, 17.992], [9.725, 5.421, 13.192], [4.292, 7.692, 18.219], [0.349, 1.244, 11.635], [2.388, 3.917, 17.983], [9.302, 3.141, 11.746], [8.307, 4.189, 14.619], [6.093, 5.968, 16.284], [8.154, 8.887, 14.276], [9.128, 2.35, 19.744], [1.972, 2.096, 19.856], [5.974, 9.674, 19.481]]}, "structure_after_r2SCAN": {"cell_angstrom": [10.5, 10.5, 30.0], "elements": "Si O Si O O O O Si Si Si O Si Si O O O O O Si O O O Si Si O O Si O O Si Si O Si O O O O O Si O O Si O O O O O Si Si O O O O Si Si O O O O O O Si Si O O O O Si O Si O O O Hf Hf O Hf Hf O Hf Hf O O O O O O O O O Hf Hf Hf O O O O O O O Hf Hf Hf Hf O O O O Hf O O O Hf O O Hf O O O O O Hf O O O O O Hf O O O O Hf O Hf Hf Hf Hf O O O O O Hf Ce Ce O O O O Ce Ce Ce O O O O Ce O Ce O O O O Ce O O O", "tags": "111110010000110110011101010101100001001110000101001011000001110010111011222111211211211111222111121211121212111112122212112122121112111112111221111111111111111111111111", "positions_angstrom": [[5.042, 7.787, 10.908], [0.84, 5.012, 16.634], [1.698, 4.277, 10.754], [4.475, 3.038, 12.865], [7.318, 0.515, 10.009], [4.228, 0.771, 6.124], [3.615, 0.023, 8.478], [7.577, 6.495, 10.032], [8.544, 1.323, 6.24], [1.654, 8.799, 6.744], [7.317, 7.693, 6.221], [6.32, 3.353, 6.276], [8.702, 2.496, 15.096], [8.317, 5.332, 10.965], [10.498, 6.438, 8.665], [6.905, 3.287, 12.112], [8.504, 7.787, 10.187], [3.289, 8.769, 6.575], [4.272, 9.977, 7.093], [5.592, 9.259, 10.649], [5.613, 5.526, 13.384], [6.263, 6.74, 10.914], [1.027, 1.058, 5.955], [5.973, 3.321, 9.199], [3.034, 5.487, 8.141], [5.134, 2.477, 10.28], [7.544, 6.204, 6.863], [4.109, 7.098, 14.96], [8.376, 9.32, 8.104], [0.929, 6.454, 17.406], [8.101, 3.695, 11.073], [3.107, 3.1, 7.25], [0.102, 6.146, 7.085], [7.594, 2.522, 5.691], [7.888, 10.376, 5.824], [1.655, 7.073, 13.485], [9.104, 5.886, 6.556], [1.35, 9.315, 8.286], [5.526, 2.412, 11.858], [9.81, 10.366, 9.97], [0.677, 5.459, 11.238], [2.081, 4.222, 7.785], [1.308, 1.248, 7.56], [0.946, 4.78, 6.778], [2.177, 1.953, 5.177], [1.667, 3.03, 11.8], [8.712, 1.345, 7.884], [6.665, 10.281, 11.32], [7.343, 9.203, 6.824], [6.665, 4.953, 6.283], [7.767, 9.661, 12.321], [1.139, 9.95, 5.697], [5.822, 0.862, 12.181], [3.934, 5.614, 9.462], [8.544, 0.18, 9.008], [5.803, 9.532, 7.216], [6.145, 2.661, 7.754], [0.892, 7.412, 6.435], [7.179, 6.339, 8.442], [5.936, 1.759, 19.755], [1.417, 3.768, 9.214], [0.775, 8.338, 13.059], [2.012, 0.276, 8.672], [4.918, 3.121, 5.439], [3.189, 4.95, 10.732], [10.025, 1.533, 5.595], [1.78, 0.812, 10.14], [5.112, 7.016, 13.644], [5.291, 4.785, 9.166], [3.613, 2.255, 5.95], [4.082, 7.219, 9.73], [9.102, 6.683, 14.829], [2.488, 9.207, 22.72], [9.494, 7.536, 23.85], [0.755, 5.099, 22.242], [0.748, 3.169, 21.304], [9.475, 2.208, 21.615], [5.749, 1.104, 16.521], [9.503, 4.11, 22.748], [4.169, 2.691, 18.856], [4.628, -0.35, 19.642], [7.745, 6.291, 23.978], [0.847, 8.311, 20.479], [7.751, 0.909, 21.551], [5.992, 1.144, 23.425], [4.438, 8.394, 20.652], [8.991, 9.795, 16.015], [4.206, 5.774, 20.309], [9.418, 9.149, 19.18], [1.158, 4.565, 14.048], [4.235, -0.192, 23.257], [7.736, -0.192, 23.269], [5.991, 7.544, 23.844], [7.534, 7.523, 17.319], [4.209, 3.204, 21.015], [9.866, 7.625, 12.502], [4.291, 0.647, 21.404], [4.246, 8.73, 24.56], [2.071, 6.573, 18.491], [9.495, 1.14, 23.44], [7.999, 9.518, 17.835], [2.686, 7.447, 20.117], [10.722, 0.521, 15.554], [4.255, 5.103, 22.24], [1.589, 2.027, 15.934], [2.494, 1.144, 23.422], [7.893, 6.083, 20.274], [2.483, 6.637, 22.044], [7.713, 2.623, 18.825], [3.596, 4.465, 15.152], [6.124, 9.601, 16.371], [4.325, 0.816, 17.962], [2.443, 2.227, 21.646], [6.005, 4.116, 22.737], [7.714, 3.356, 20.931], [0.734, -0.194, 23.268], [5.985, 6.636, 22.038], [4.244, 6.289, 23.981], [9.897, 6.667, 17.947], [0.74, 8.726, 24.569], [6.353, 7.902, 14.23], [2.252, 6.007, 15.073], [7.734, 8.729, 24.569], [9.572, 2.133, 16.431], [2.504, 4.114, 22.739], [0.745, 6.285, 23.987], [7.488, 0.953, 17.748], [7.76, 5.1, 22.24], [0.662, 0.606, 21.363], [7.133, 2.068, 15.206], [4.504, 1.931, 15.217], [5.993, 9.209, 22.708], [5.661, 7.619, 16.385], [0.63, 0.34, 17.606], [8.454, 5.724, 16.561], [9.764, 7.084, 20.034], [6.062, 2.21, 21.715], [2.49, 7.539, 23.849], [1.504, 0.918, 13.556], [0.546, 5.624, 20.324], [1.402, 7.416, 16.196], [9.497, 6.633, 22.042], [9.488, 9.203, 22.723], [0.84, -0.323, 19.492], [0.026, 8.043, 10.116], [2.657, 2.662, 14.133], [10.739, 9.318, 14.223], [2.702, 9.44, 19.265], [5.737, 3.03, 17.534], [1.224, 9.116, 11.714], [5.96, 7.076, 19.793], [0.876, 2.858, 17.862], [5.708, 3.96, 14.856], [4.374, 7.699, 12.376], [9.501, 1.501, 14.063], [7.541, 3.39, 9.605], [8.391, 4.193, 17.822], [10.009, 5.348, 13.096], [4.698, 7.406, 18.018], [0.408, 1.171, 11.74], [2.757, 3.689, 17.956], [9.468, 3.082, 11.594], [8.642, 4.12, 14.834], [6.478, 5.662, 16.089], [8.418, 8.716, 14.176], [9.541, 2.016, 19.494], [2.376, 1.697, 19.615], [6.434, 9.294, 19.228]]}, "run_times": ["melt and quench of 2 cells with the learned potential PET-MAD, 64 runs (168 atoms): 2,114 to 5,692 s each on 4 vCPUs (AMD EPYC, Intel Xeon).", "r²SCAN relaxation, 128 runs (168 atoms): 595 to 18,327 s each on 16 vCPUs (AMD EPYC, Intel Xeon).", "HSE06 single point, 4 runs (168 atoms): 548 to 1,435 s each on 16 vCPUs (AMD EPYC, Intel Xeon)."]}